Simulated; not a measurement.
{"formula": "Pb4IF7", "space_group": "Cmcm", "property": "refractive index and optical absorption", "method": {"name": "r²SCAN by independent particles, moved to HSE06's gap, without excitons, local fields, phonons or spin–orbit coupling", "program": "dft", "known_error": "In our tests on 54 crystals with direct gaps over 1.2 eV, it missed the refractive index measured below the gap by 3% on average, while Abbe numbers were about a quarter too high, and absorption near the edge was often only half the measured."}, "notes": ["The onsets share the error of HSE06's gap. In our tests on ten halides of Tl or Pb, HSE06 without spin–orbit coupling missed the measured gap by 0.3 eV on average, either way.", "In our tests on five halides of Tl or Pb, HSE06's gap with the coupling was 0.4 to 1.0 eV narrower than the measured one.", "Coordinates of k are in the reciprocal axes of the conventional cell.", "The remaining notes are on the crystal's structure and ground state.", "Without spin–orbit coupling, the gap in r²SCAN of a halide of Tl or Pb is typically about 10% too narrow.", "With spin–orbit coupling a gap in r²SCAN is usually too narrow, so it needn't be nearer the real one than the gap without."], "caution": "Some of these results are doubtful; see the notes after them.", "values": {"refractive_index_at_long_wavelengths": 2.01, "electronic_permittivity": 4.04, "refractive_index_at_589_nm": 2.07, "refractive_index_at_589_nm_by_polarisation": {"along a": 2.09, "along b": 2.04, "along c": 2.1}, "birefringence_at_long_wavelengths": 0.046, "birefringence_at_589_nm": 0.06, "abbe_number": 21, "onset_of_direct_absorption_at_1_per_μm_eV": 4.29, "onset_above_band_gap_eV": 0.37, "onset_of_direct_absorption_at_10_per_μm_eV": 4.53, "direct_absorption_at_589_nm_per_μm": 0, "efficiency_of_an_ideal_solar_cell_0.5_μm_thick_by_direct_absorption_percent": 0.0}, "structure": {"cell": {"a": 6.093, "b": 24.964, "c": 6.018}, "sites": [["Pb", "4c", 0, 0.0465, 0.25], ["Pb", "4c", 0, 0.4414, 0.25], ["Pb", "4c", 0, 0.6737, 0.25], ["Pb", "4c", 0, 0.848, 0.25], ["I", "4c", 0, 0.2502, 0.25], ["F", "4c", 0, 0.9387, 0.25], ["F", "8e", 0.2744, 0, 0], ["F", "16h", 0.2327, 0.3795, 0.5197]], "relaxed_in": "r²SCAN", "starting_structure": "a calculated one from the Materials Project"}, "ground_state": {"method": "r²SCAN", "program": "dft", "energy_above_hull_meV_per_atom": 2, "magnetic_order": "none"}, "notes_on_the_results": {"notes": ["Every transition is moved up by 0.50 eV, which makes the least direct gap 4.26 eV, as in HSE06. The band gap in HSE06 is 3.92 eV, and without phonons nothing is absorbed between the two.", "The transition across r²SCAN's least direct gap, at the zone-boundary point k = (0, 1, 0), is allowed: its Kane energy 2|p|²/m is 1.79 eV, as a mean over polarisations (5.4 along a, 0.00 along b and 0.00 along c). Another strong transition lies only 0.05 eV higher, and isn't counted.", "The polarisations' onsets lie close together: their spread, from where one reaches 1 per μm to where all do, is 0.07 eV.", "Up to 11 eV, the mean ε₂, smoothed, has peaks of 5.8 at 6.3 eV, 6.0 at 6.9 eV and 5.2 at 8.9 eV.", "Spin–orbit coupling, which is left out, narrows the least direct gap by 0.63 eV, and may move the onsets by as much."]}, "run_times": {"this_property": ["HSE06 single point with band energies (24 atoms, 15 k-points, bands at 9 k-points): 49 s on 16 vCPUs (AMD EPYC).", "r²SCAN single point with independent-particle optics, 2 runs (24 atoms, 48 k-points): 41 s (1 k-point for the optics, 48 empty bands) and 14 min (89 empty bands) on 4 vCPUs (AMD EPYC).", "Together these used 72 vCPU-minutes."]}}